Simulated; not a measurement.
{"formula": "ScCu2Zn10", "space_group": "Fmmm", "property": "relaxed structure and formation energy", "method": {"name": "r²SCAN", "program": "dft", "known_error": "On alloys and other crystals with few anions or none in our tests, it missed measured formation enthalpies by 0.05 eV per atom and volumes by 1.5% on average. Its competing phases and elements may have used any of our builds. Put on one zero, their energies agreed within 0.13 meV per atom in nine of ten, but about one magnetic run in fifty ended in another state."}, "notes": ["A learned potential took the relaxation's first steps, and DFT finished it. No distortion of lower symmetry was looked for, except any that an order of spins or orbitals brings, so the crystal may be unstable against one.", "The hull is built from a list of measured and predicted phases of these elements, in the same method. Most of those were relaxed by a learned potential and then loosely by DFT, which in a few left the potential's cell as it was.", "In our tests the cohesive energies of 22 transition metals missed by 0.4 eV per atom on average, and a compound carries its elements' errors in proportion.", "The states at the Fermi level are averaged over about 0.1 eV.", "A label such as Zn1 counts that element's sites, in the structure's order.", "The formation energy is relative to hcp Sc (ferromagnetic in r²SCAN, unlike the real metal; the moments lower that metal by about 40 meV per Sc atom), fcc Cu and hcp Zn.", "Our list of phases has no other structure of this formula, so none was compared."], "values": {"formation_energy_eV_per_atom": -0.186, "energy_above_hull_meV_per_atom": 8, "cohesive_energy_eV_per_atom": 2.23, "band_gap_eV": 0.0, "states_at_fermi_level_per_eV_per_atom": 0.35, "unenhanced_sommerfeld_coefficient_mJ_per_K2_per_mol_of_atoms": 0.82, "density_g_per_cm3": 7.41, "volume_Å3_per_atom": 14.24, "magnetic_order": "none", "dimensions_of_bonding": 3, "is_polar": false, "nearest_neighbours_Å": {"Cu–Cu": 2.48, "Cu–Zn": 2.48, "Zn–Zn": 2.48, "Sc–Zn": 3.0}, "neighbours": {"Sc": "16 Zn (4 at 3.00, 8 at 3.09 and 4 at 3.30 Å) and 4 Cu at 3.29 Å", "Cu": "2 Cu at 2.48 Å, 8 Zn (4 at 2.48 and 4 at 2.58 Å) and 2 Sc at 3.29 Å [icosahedron]", "Zn1": "10 Zn (2 at 2.48, 4 at 2.54 and 4 at 2.68 Å) and 2 Sc at 3.30 Å [icosahedron]", "Zn2": "2 Cu at 2.48 Å, 8 Zn at 2.54 to 2.87 Å and 2 Sc at 3.09 Å [distorted icosahedron]", "Zn3": "2 Cu at 2.58 Å, 11 Zn at 2.63 to 3.16 Å and 1 Sc at 3.00 Å"}, "lowest_mixture_of_other_formulas": [{"formula": "Cu5Zn8", "space_group": "I-43m", "share_of_atoms": 0.4, "formation_energy_eV_per_atom": -0.126, "structure_is_from": "the Materials Project"}, {"formula": "Sc3Zn17", "space_group": "Im-3", "share_of_atoms": 0.308, "formation_energy_eV_per_atom": -0.263, "structure_is_from": "the Materials Project"}, {"formula": "Sc2Zn17", "space_group": "R-3m", "share_of_atoms": 0.292, "formation_energy_eV_per_atom": -0.212, "structure_is_by_analogy": true}], "energy_above_that_mixture_meV_per_atom": 8}, "structure": {"cell": {"a": 4.96, "b": 12.2, "c": 12.231}, "sites": [["Sc", "4a", 0, 0, 0], ["Cu", "8e", 0.25, 0.25, 0], ["Zn", "8d", 0.25, 0, 0.25], ["Zn", "16m", 0, 0.1088, 0.3949], ["Zn", "16m", 0, 0.1775, 0.1702]], "relaxed_in": "r²SCAN", "before_relaxation": {"source": "a calculated one from the Alexandria database", "space_group": "Fmmm", "cell": {"a": 5.057, "b": 12.358, "c": 12.422}, "sites": [["Sc", "4a", 0, 0, 0], ["Cu", "8e", 0.25, 0.25, 0], ["Zn", "8d", 0.25, 0, 0.25], ["Zn", "16m", 0, 0.1083, 0.3953], ["Zn", "16m", 0, 0.1773, 0.17]]}}, "notes_on_the_results": {"notes": ["The relaxed crystal is itself among the listed phases, one from Alexandria.", "No lower state came from starting with parallel or opposed spins."]}, "run_times": {"relaxation_and_ground_state": ["The learned potential PET-MAD, first guess at the structure, which DFT may not use (13 atoms): 14 s on 4 vCPUs (AMD EPYC).", "r²SCAN single point, 6 runs (13 atoms): from 13 s (160 k-points, light settings) to 29 s (160 k-points, spin-polarised, light settings) on 4 vCPUs (AMD EPYC), summing to 2.0 min.", "r²SCAN single point, 5 runs: from 11 s (13 atoms, 500 k-points) to 32 s (26 atoms, 96 k-points, spin-polarised, light settings) on 16 vCPUs (AMD EPYC), summing to 1.7 min.", "r²SCAN relaxation, 2 runs (13 atoms): 15 s (256 k-points, 5 steps) and 20 s (500 k-points, 4 steps) on 16 vCPUs (AMD EPYC).", "r²SCAN single point with band energies (13 atoms, 256 k-points, bands at 224 k-points): 18 s on 16 vCPUs (AMD EPYC).", "Together these used 51 vCPU-minutes."]}}